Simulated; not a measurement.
{"material": "amorphous LaAlO₃", "defect": "As in place of Al", "method": "These results are calculated by density functional theory, in the hybrid HSE06 unless a key names another functional. The film is modelled by 6 periodic cells, with no surface, which were chosen from 8 for a low energy and a wide gap. First the learned potential PET-MAD-S 1.6 quenched them from the melt at about 60 K/ps, with springs to keep hot anions from pairing. r²SCAN then aged each by keeping whichever of over 100 local disturbances lowered it, and r²SCAN+rVV10 relaxed it to zero stress. Plain r²SCAN then relaxed its atoms once more. Each site is a random Al atom of a cell. The film only relaxes about the defect, and isn't melted or annealed with it, so an impurity that was there during growth may be bonded otherwise. Our plane-wave PAW DFT code relaxed each charge at fixed volume and spin, first in r²SCAN (500 eV) from distorted starts and from the neighbouring charges' structures, and then in HSE06 (450 eV) from the best of those, at the k-point (¼, ¼, ¼), with Γ too for the band edges. Spin–orbit coupling and zero-point motion are left out. Charged cells have Kumagai and Oba's correction, and vertical levels that of Gake et al., both in our own code, with the film's dielectric constants from perturbation theory in r²SCAN, at Γ in one to three of its cells.", "known_error": "In our tests, mostly on vacancies, H and main-group guests in oxides and nitrides, a site's thermodynamic level in HSE06 moved by 0.05 eV in VASP at the same structures (root mean square), by 0.2 in a cell four times as large, and by 0.2 with 60% more starts, which moved a mean of six sites by 0.1. Most hardly moved, and a few by 1 eV or more. Those starts moved HSE06's vertical levels by 0.4 eV, and formation energies in both HSE06 and r²SCAN by 0.2, apart from two sites in Si₃N₄. Where we compared them, HSE06's gaps of such cells lay from about 1.5 eV under measured ones (SiO₂ and AlN) to about 1 over (Nb₂O₅), so whether a level near an edge is in a real film's gap isn't settled.", "check_against_measurements": "In HSE06, eleven vertical levels in amorphous oxides were 0.9 eV from measured absorption, photoemission and detrapping energies (root mean square), which misses our bar of 0.6, though an absorption also has the attraction that these leave out. The error in a change was 1.2 eV, against 2.1 for predicting none. HSE06's thermodynamic levels in two silicate glasses failed against redox potentials in melts: under 80% of pairs were in order, and changes were worse than predicting none. A melt compensates each charge and these cells don't, and the errors follow the defect's charge, by about 1 eV for each unit.", "definitions": "A level is the Fermi level at which two relaxed charges are equal in energy, whatever barrier lies between them. A vertical level keeps the atoms of its first charge, and has no attraction between electron and hole. Each method's edges are its own highest filled and lowest empty levels of the same cell with nothing added. They can be tail states, and they and the film's own traps can lie on the miscoordinated atoms that a fast quench leaves. U is the level at which a charge gains an electron less that at which it loses one. It is given only at sites where every carrier is on or beside the defect, and the spin on the As changes in both steps with no bond between anions made or broken, so its mean needn't be the difference of the mean levels. A carrier counts as spread if under about half of it lies in a sphere of 15 atoms' volume. So small a cell can't hold a shallow, hydrogen-like state. A state with no unpaired electron is spin-restricted. Each method has its own state of each charge, which is the lowest that it found, except that one with a spread carrier has to be 0.7 eV lower to count, and one with a carrier trapped elsewhere 0.5 eV. Charges that weren't tried can be lower, as the film itself can trap further carriers. A bond is any contact within 0.45 Å of the covalent radii's sum that no third atom bridges at over 80°. Formation energies have the Fermi level at the method's own valence edge, and exchange atoms with black As and fcc Al. They leave out what the glass itself gained, where undoing the defect shows a gain. If the As held all the change, its formal valence would be the charge plus 3. An atom's spin or share is that in its Voronoi cell.", "charges_tried": ["+2", "+1", "0", "−1"], "site": "5 of 6", "place_angstrom": [2.89, 8.77, 4.11], "bonds_of_the_Al_that_was_there_in_r2scan": "O at 1.74, O at 1.74, O at 1.75, O at 1.77 Å", "the_host_cells_atoms_by_number_of_bonds_in_r2scan": {"Al": {"4": 17, "5": 4}, "La": {"5": 2, "6": 3, "7": 13, "8": 3}, "O": {"3": 23, "4": 38, "5": 2}}, "structure_before_relaxing_made_from_the_r2scan_host": {"lattice_angstrom": [[12.096, -0.073, 0.108], [-0.079, 11.02, -0.047], [0.104, -0.046, 11.244]], "positions_angstrom": {"Al1": [0.77, 8.32, 5.55], "Al2": [4.6, 5.72, 1.09], "Al3": [5.71, 1.34, 2.55], "Al4": [9.34, 0.6, 2.74], "Al5": [5.94, 9.63, 8.11], "Al6": [11.64, 0.06, 6.78], "Al7": [9.26, 5.46, 4.61], "Al8": [7.1, 4.08, 8.03], "Al9": [11.42, 5.72, 6.35], "Al10": [1.93, 6.3, 7.54], "Al11": [6.08, 7.78, 10.46], "Al12": [5.08, 6.49, 6.6], "Al13": [11.59, 6.5, 3.32], "Al14": [3.02, 8.82, 7.15], "Al15": [7.51, 5.33, 10.33], "Al16": [8.92, 10.6, 7.87], "Al17": [7.37, 9.77, 1.69], "Al18": [12.08, 1.27, 9.54], "Al19": [9.85, -0.16, 10.96], "Al20": [2.77, 9.16, 10.23], "La21": [2.31, 1.0, 4.18], "La22": [10.64, 4.57, 9.66], "La23": [2.7, 2.01, 0.45], "La24": [9.86, 9.1, 4.39], "La25": [9.48, 7.28, 0.85], "La26": [8.74, 2.22, 5.39], "La27": [1.43, 6.04, 11.43], "La28": [11.6, 3.18, 2.11], "La29": [7.63, 3.83, 2.19], "La30": [2.76, 5.39, 3.71], "La31": [8.23, 7.25, 7.61], "La32": [3.66, 0.78, 8.26], "La33": [4.22, 4.38, 9.4], "La34": [6.47, 6.92, 3.92], "La35": [6.75, 1.45, 10.27], "La36": [4.19, 9.48, 1.5], "La37": [0.3, 10.07, 1.31], "La38": [5.9, 10.49, 5.09], "La39": [1.32, 3.11, 7.17], "La40": [5.02, 3.24, 5.57], "La41": [11.62, 8.39, 9.1], "O42": [11.49, 2.68, 8.63], "O43": [7.3, 10.29, 7.16], "O44": [4.6, 9.65, 7.0], "O45": [2.32, 9.49, 5.63], "O46": [11.35, 8.01, 2.48], "O47": [9.45, 2.34, 2.91], "O48": [8.75, 7.04, 5.16], "O49": [3.62, 3.14, 7.52], "O50": [7.16, 2.69, 7.01], "O51": [4.24, 8.27, 10.6], "O52": [6.11, 10.66, 2.53], "O53": [11.71, 9.58, 5.78], "O54": [2.76, 3.28, 4.66], "O55": [4.47, 2.16, 10.04], "O56": [4.62, 8.75, 3.91], "O57": [11.27, 0.91, 11.1], "O58": [-0.23, -0.1, 8.42], "O59": [3.54, 6.91, 1.84], "O60": [8.41, 5.06, 8.61], "O61": [12.29, 3.92, 11.41], "O62": [4.32, 0.97, 5.65], "O63": [11.53, 6.98, 5.07], "O64": [2.51, 9.65, 8.6], "O65": [7.77, 4.57, 4.43], "O66": [1.98, 5.44, 9.04], "O67": [6.65, 3.78, 9.73], "O68": [1.1, 1.65, 2.17], "O69": [12.77, 1.2, 6.09], "O70": [11.29, 6.51, 10.73], "O71": [5.56, -0.17, 9.3], "O72": [1.31, 8.35, 10.8], "O73": [10.83, -0.25, 2.89], "O74": [5.66, 6.04, -0.34], "O75": [2.19, 9.79, 2.88], "O76": [5.73, 5.24, 2.34], "O77": [1.04, 5.3, 6.37], "O78": [2.63, 10.62, 0.06], "O79": [8.4, 11.07, 4.15], "O80": [8.85, 0.26, 9.56], "O81": [6.43, 9.0, 0.47], "O82": [10.46, 9.27, 11.1], "O83": [8.1, 8.48, 2.64], "O84": [10.34, 4.51, 5.63], "O85": [10.87, 6.28, 7.9], "O86": [10.03, 5.63, 3.01], "O87": [1.72, 1.71, 9.43], "O88": [9.61, 9.0, 7.96], "O89": [6.29, 7.61, 6.07], "O90": [1.84, 7.41, 4.37], "O91": [8.64, 4.79, 0.24], "O92": [3.54, 7.05, 7.26], "O93": [5.81, 5.16, 7.52], "O94": [4.0, 1.18, 2.36], "O95": [3.38, 4.54, 0.5], "O96": [6.25, 8.08, 8.74], "O97": [9.91, 0.51, 6.69], "O98": [7.94, 7.06, 10.34], "O99": [1.18, 7.84, 7.22], "O100": [4.66, 5.67, 5.09], "O101": [8.62, 0.02, 1.17], "O102": [6.44, 2.14, 1.2], "O103": [12.73, 5.33, 2.68], "O104": [6.43, 2.05, 4.0], "As105": [2.89, 8.77, 4.11]}}, "gap_in_hse06_ev": 5.19, "gap_in_r2scan_ev": 4.09, "levels": [{"charges": "+2/+1", "above_valence_edge_in_hse06_ev": 3.07, "below_conduction_edge_in_hse06_ev": 2.13, "above_valence_edge_in_r2scan_ev": 2.12}, {"charges": "+1/0", "above_valence_edge_in_hse06_ev": 1.34, "below_conduction_edge_in_hse06_ev": 3.85, "above_valence_edge_in_r2scan_ev": 0.54}, {"charges": "0/−1", "above_valence_edge_in_hse06_ev": 4.35, "below_conduction_edge_in_hse06_ev": 0.84, "above_valence_edge_in_r2scan_ev": 3.5}, {"charges": "+2/0", "above_valence_edge_in_hse06_ev": 2.2, "below_conduction_edge_in_hse06_ev": 2.99, "above_valence_edge_in_r2scan_ev": 1.33}], "vertical_levels": [{"from_charge": "+1", "to_charge": "+2", "above_valence_edge_in_hse06_ev": 0.59, "below_conduction_edge_in_hse06_ev": 4.6}, {"from_charge": "+1", "to_charge": "0", "above_valence_edge_in_hse06_ev": 3.86, "below_conduction_edge_in_hse06_ev": 1.34}, {"from_charge": "−1", "to_charge": "0", "above_valence_edge_in_hse06_ev": 2.97, "below_conduction_edge_in_hse06_ev": 2.23}], "u_by_charge_in_hse06_ev": {"+1": -1.72, "0": 3.01}, "states_in_hse06": [{"charge": "+2", "unpaired_electrons": 0, "lowest_of_the_charges_tried_at_fermi_levels": "below 2.20 eV", "formation_energy_in_r2scan_ev": 1.99, "correction_included_in_hse06_ev": 0.56, "bonds_of_the_added_As": "O at 1.65, O at 1.67, O at 1.68, O at 1.72 Å", "other_minima": [{"uncorrected_energy_over_this_in_hse06_ev": 0.12, "unpaired_electrons": 0}], "unpaired_electrons_tried_in_either_method": [0], "starts": {"HSE06": 2, "r²SCAN": 9}, "largest_force_ev_per_angstrom": 0.036, "relaxed_positions_of_atoms_that_moved_over_0.15_angstrom": {"Al2": [4.69, 5.89, 1.11], "Al3": [5.57, 1.27, 2.47], "Al8": [7.11, 3.99, 7.86], "Al11": [5.75, 7.98, 10.42], "Al15": [7.39, 5.34, 10.56], "Al20": [2.54, 9.22, 10.24], "La21": [2.26, 1.15, 4.21], "La22": [10.24, 4.61, 9.43], "La23": [2.5, 2.08, 0.42], "La26": [8.95, 2.53, 5.76], "La27": [1.38, 5.92, 11.33], "La28": [11.64, 3.23, 2.27], "La29": [7.53, 3.64, 2.34], "La30": [2.91, 5.37, 3.51], "La31": [8.25, 7.11, 7.5], "La37": [0.12, 10.1, 1.27], "La38": [6.04, 10.79, 5.15], "La39": [1.21, 3.16, 7.45], "La41": [11.48, 8.31, 9.1], "O42": [11.36, 2.66, 8.82], "O50": [6.9, 2.5, 6.98], "O51": [4.03, 8.34, 10.58], "O54": [2.9, 3.32, 4.35], "O56": [4.57, 8.88, 4.07], "O57": [11.25, 0.72, 11.16], "O59": [3.82, 7.15, 1.96], "O60": [8.73, 4.45, 7.52], "O61": [12.81, 3.61, 11.67], "O67": [6.9, 3.9, 9.63], "O69": [12.8, 1.28, 6.22], "O70": [11.24, 6.23, 10.75], "O72": [1.13, 8.31, 10.7], "O74": [5.75, 6.26, -0.32], "O75": [2.18, 9.75, 3.04], "O78": [2.39, 10.59, 0.16], "O82": [10.31, 9.14, 11.09], "O84": [10.56, 4.48, 5.41], "O88": [9.57, 8.95, 7.81], "O90": [1.99, 7.46, 4.47], "O91": [8.39, 4.86, 0.55], "O94": [3.88, 1.02, 2.25], "O95": [3.46, 4.78, 0.5], "O96": [6.38, 8.13, 8.83], "O98": [8.48, 6.41, 9.77], "O103": [12.83, 5.45, 2.68], "O104": [6.21, 2.03, 3.91]}}, {"charge": "+1", "unpaired_electrons": 1, "carriers": "on or beside the defect", "formation_energy_in_r2scan_ev": 4.11, "correction_included_in_hse06_ev": 0.19, "bonds_of_the_added_As": "O at 1.73, O at 1.79, O at 1.79, O at 1.88 Å", "atoms_with_most_spin": [{"atom": "As105", "spin": 0.35}, {"atom": "O56", "spin": 0.23, "from_the_added_atom_angstrom": 1.8, "bonds": "As at 1.79, La at 2.47, La at 2.63, La at 2.74 Å"}, {"atom": "O90", "spin": 0.22, "from_the_added_atom_angstrom": 1.9, "bonds": "Al at 1.84, As at 1.88, Al at 2.15, La at 2.52 Å"}], "unpaired_electrons_tried_in_either_method": [1], "starts": {"HSE06": 1, "r²SCAN": 17}, "largest_force_ev_per_angstrom": 0.024, "relaxed_positions_of_atoms_that_moved_over_0.15_angstrom": {"Al2": [4.67, 5.85, 1.15], "Al3": [5.59, 1.33, 2.43], "Al8": [7.1, 3.99, 7.9], "Al11": [5.75, 7.96, 10.43], "Al13": [11.76, 6.61, 3.38], "Al15": [7.39, 5.34, 10.6], "Al20": [2.56, 9.21, 10.2], "La22": [10.24, 4.59, 9.5], "La23": [2.5, 2.07, 0.41], "La25": [9.57, 7.13, 0.98], "La26": [8.95, 2.59, 5.8], "La27": [1.39, 5.91, 11.37], "La28": [11.67, 3.21, 2.31], "La29": [7.57, 3.68, 2.38], "La31": [8.22, 7.1, 7.51], "La36": [4.16, 9.65, 1.44], "La38": [6.03, 10.77, 5.1], "La39": [1.22, 3.16, 7.42], "La41": [11.48, 8.28, 9.11], "O42": [11.37, 2.65, 8.81], "O45": [2.42, 9.26, 5.57], "O50": [6.88, 2.51, 7.02], "O51": [4.05, 8.33, 10.58], "O54": [2.85, 3.27, 4.37], "O56": [4.72, 9.02, 3.93], "O57": [11.28, 0.71, 11.14], "O59": [3.72, 7.09, 1.97], "O60": [8.72, 4.44, 7.56], "O61": [12.82, 3.59, 11.68], "O65": [7.91, 4.53, 4.52], "O67": [6.9, 3.9, 9.66], "O68": [1.04, 1.54, 2.26], "O69": [12.84, 1.26, 6.21], "O70": [11.27, 6.21, 10.8], "O72": [1.16, 8.3, 10.69], "O74": [5.74, 6.25, -0.29], "O75": [2.29, 9.66, 2.99], "O78": [2.41, 10.61, 0.1], "O82": [10.33, 9.13, 11.1], "O84": [10.56, 4.48, 5.47], "O86": [10.18, 5.69, 3.0], "O88": [9.59, 8.93, 7.79], "O90": [1.46, 7.46, 4.18], "O91": [8.43, 4.86, 0.56], "O94": [3.9, 1.06, 2.22], "O95": [3.48, 4.73, 0.49], "O96": [6.37, 8.13, 8.84], "O98": [8.47, 6.41, 9.77], "O104": [6.2, 2.06, 3.9], "As105": [3.01, 8.51, 4.06]}}, {"charge": "0", "unpaired_electrons": 0, "carriers": "on or beside the defect", "lowest_of_the_charges_tried_at_fermi_levels": "above 2.20 eV and below 4.35 eV", "formation_energy_in_r2scan_ev": 4.65, "bonds_of_the_added_As": "O at 1.75, O at 1.75, O at 1.81 Å", "unpaired_electrons_tried_in_either_method": [0, 2], "starts": {"HSE06": 1, "r²SCAN": 25}, "largest_force_ev_per_angstrom": 0.029, "relaxed_positions_of_atoms_that_moved_over_0.15_angstrom": {"Al3": [5.53, 1.39, 2.32], "Al8": [7.11, 3.89, 7.95], "Al11": [5.83, 7.82, 10.58], "Al15": [7.37, 5.14, 10.64], "Al17": [7.1, 9.57, 2.22], "Al18": [12.14, 1.24, 9.4], "Al19": [9.92, 0.02, 10.91], "La22": [10.41, 4.58, 9.59], "La24": [9.82, 9.07, 4.22], "La25": [9.33, 7.27, 0.77], "La26": [9.11, 2.68, 5.94], "La27": [1.28, 5.96, 11.34], "La28": [11.47, 3.29, 2.19], "La29": [7.59, 3.66, 2.46], "La31": [8.24, 7.04, 7.58], "La32": [3.82, 0.81, 8.27], "La35": [6.83, 1.27, 10.61], "La37": [0.14, 10.04, 1.23], "La38": [6.03, 10.79, 5.19], "O47": [9.47, 2.31, 3.36], "O50": [6.91, 2.49, 6.92], "O52": [6.13, 10.97, 1.49], "O56": [5.81, 9.19, 3.44], "O57": [11.55, 0.75, 10.98], "O59": [3.74, 7.01, 2.05], "O60": [8.73, 4.37, 7.67], "O61": [12.07, 3.96, 11.42], "O65": [7.86, 4.53, 4.62], "O67": [6.88, 3.72, 9.7], "O68": [1.07, 1.89, 2.23], "O69": [12.66, 1.31, 6.0], "O75": [2.18, 9.73, 3.06], "O78": [2.46, 10.59, 0.16], "O79": [8.06, 10.66, 3.43], "O81": [6.51, 8.56, 0.72], "O82": [10.3, 9.35, 11.14], "O83": [8.24, 8.21, 2.63], "O84": [10.56, 4.55, 5.49], "O89": [6.29, 7.49, 6.19], "O91": [8.45, 4.75, 0.6], "O94": [3.84, 1.02, 2.31], "O96": [6.4, 8.09, 8.96], "O97": [9.84, 0.44, 6.57], "O98": [8.39, 6.32, 9.86], "O101": [8.87, 0.86, 0.93], "O102": [6.06, 2.58, 1.18], "O104": [6.19, 1.87, 3.87], "As105": [3.01, 8.72, 4.22]}}, {"charge": "−1", "unpaired_electrons": 1, "carriers": "on or beside the defect", "lowest_of_the_charges_tried_at_fermi_levels": "above 4.35 eV", "formation_energy_in_r2scan_ev": 8.15, "correction_included_in_hse06_ev": -0.03, "bonds_of_the_added_As": "O at 1.79, O at 1.83, O at 1.86, La at 2.86, La at 3.44 Å", "atoms_with_most_spin": [{"atom": "As105", "spin": 0.4}], "other_minima": [{"uncorrected_energy_over_this_in_hse06_ev": 0.4, "unpaired_electrons": 1}], "unpaired_electrons_tried_in_either_method": [1], "starts": {"HSE06": 2, "r²SCAN": 39}, "largest_force_ev_per_angstrom": 0.023, "relaxed_positions_of_atoms_that_moved_over_0.15_angstrom": {"Al3": [5.51, 1.36, 2.31], "Al4": [9.26, 0.68, 2.63], "Al8": [7.14, 3.91, 7.98], "Al11": [5.84, 7.82, 10.58], "Al15": [7.38, 5.15, 10.65], "Al17": [7.09, 9.5, 2.2], "Al18": [12.15, 1.26, 9.38], "Al19": [9.91, 0.02, 10.88], "La22": [10.47, 4.6, 9.61], "La24": [9.82, 9.07, 4.22], "La25": [9.34, 7.29, 0.77], "La26": [9.11, 2.67, 5.96], "La28": [11.51, 3.3, 2.23], "La29": [7.57, 3.64, 2.47], "La30": [2.79, 5.53, 3.78], "La31": [8.27, 7.03, 7.6], "La32": [3.82, 0.8, 8.25], "La35": [6.8, 1.23, 10.58], "La38": [5.9, 10.7, 5.12], "O45": [2.22, 9.56, 5.79], "O47": [9.44, 2.3, 3.33], "O50": [6.94, 2.53, 6.93], "O51": [4.16, 8.36, 10.69], "O52": [6.06, 10.9, 1.51], "O56": [5.84, 9.03, 3.4], "O57": [11.52, 0.78, 10.95], "O58": [-0.22, -0.11, 8.26], "O60": [8.77, 4.38, 7.68], "O61": [12.1, 3.97, 11.47], "O62": [4.19, 1.05, 5.8], "O65": [7.89, 4.52, 4.62], "O67": [6.92, 3.71, 9.72], "O68": [1.04, 1.82, 2.2], "O69": [12.63, 1.31, 5.96], "O75": [1.97, 9.77, 3.0], "O76": [5.66, 5.19, 2.51], "O78": [2.48, 10.6, 0.17], "O79": [8.03, 10.63, 3.39], "O81": [6.61, 8.52, 0.69], "O82": [10.31, 9.35, 11.12], "O83": [8.27, 8.16, 2.64], "O84": [10.59, 4.53, 5.52], "O87": [1.77, 1.74, 9.27], "O89": [6.33, 7.52, 6.21], "O90": [1.85, 7.59, 4.47], "O91": [8.42, 4.8, 0.66], "O93": [5.9, 5.15, 7.66], "O94": [3.81, 1.08, 2.28], "O96": [6.39, 8.06, 8.95], "O97": [9.83, 0.44, 6.58], "O98": [8.42, 6.3, 9.87], "O101": [8.84, 0.83, 0.91], "O102": [6.08, 2.54, 1.17], "O104": [6.16, 1.83, 3.87], "As105": [3.03, 9.02, 4.23]}}]}